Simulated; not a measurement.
{"formula": "C8H12N2S2Zn2", "space_group": "Cmc2_1", "property": "orbital make-up of the electronic states", "method": {"name": "r²SCAN+rVV10, with Löwdin's projections of the states", "program": "our DFT code", "known_error": "In our tests on 61 crystals, our DFT code and VASP agreed within 0.05 eV on a centre and 1 point on a share nine times in ten, but another choice of orbitals often changes a share by 10 to 60% of itself, and typically moves a centre by 0.1 eV, or by 0.3 for an early metal's d and 0.7 for a metal's p."}, "notes": ["Our DFT code projects the states on free atoms' orbitals, made orthogonal by Löwdin's method, and our own script averages over energy, so counts and shares are approximate.", "A shell's centre is the mean energy of the middle 80% of its filled states, over all its element's atoms, and its marks are the means around their 10% and 90% points. Its count includes its share of the bonds, so a formally empty shell has one too.", "What a shell has below the lowest energy that is counted, as in the 2s bands of N, O and F, is left out, so its count can be short.", "In our tests against measurement (in arXiv:1505.05245 and arXiv:2007.11150), r²SCAN put the d states of Zn and Cd 1.6 to 3.2 eV too high.", "Energies are from the valence-band top, and states are counted down to −12 eV, or −17 for Zn 3d. A shell may have gaps between its marks, so its centre is a mean and needn't be a level. Weight in a distant band can pull a mark far out, and the centre too.", "The shares of the highest filled and the lowest empty state are means over any states that are degenerate with them. Those within 0.3 eV can differ, since a flatter band nearby can outweigh that state.", "The rest of the states lies in shells that aren't named, such as most elements' outer s, or in no orbital, as between the atoms. Most metals' empty p shells aren't projected on, so their neighbours' counts and shares take in part of that weight.", "The remaining notes are on the crystal's structure and ground state.", "The gap in r²SCAN+rVV10 is typically 20 to 30% too narrow, by our tests."], "values": {"filled_shells": {"N 2p": {"electrons_per_atom": 4.0, "centre_eV": -5.79, "lower_mark_eV": -8.7, "upper_mark_eV": -1.6}, "H 1s": {"electrons_per_atom": 0.6, "centre_eV": -6.2, "lower_mark_eV": -9.3, "upper_mark_eV": -3.4}, "Zn 3d": {"electrons_per_atom": 10.0, "centre_eV": -5.42, "lower_mark_eV": -5.8, "upper_mark_eV": -4.4}, "C 2p": {"electrons_per_atom": 2.8, "centre_eV": -5.32, "lower_mark_eV": -9.3, "upper_mark_eV": -1.6}, "S 3p": {"electrons_per_atom": 5.2, "centre_eV": -1.58, "lower_mark_eV": -4.7, "upper_mark_eV": -0.3}}, "shares_within_0.3_eV_of_the_valence_band_top_percent": {"S 3p": 82, "Zn 3d": 8, "N 2p": 5, "C 2p": 1, "H 1s": 1, "the rest": 3}, "shares_within_0.3_eV_of_the_conduction_band_bottom_percent": {"C 2p": 85, "H 1s": 6, "the rest": 9}, "shares_of_the_highest_filled_state_percent": {"S 3p": 81, "Zn 3d": 9, "N 2p": 7, "the rest": 2}, "shares_of_the_lowest_empty_state_percent": {"C 2p": 86, "H 1s": 5, "the rest": 9}}, "structure": {"cell": {"a": 24.661, "b": 6.468, "c": 6.16}, "sites": [["N", "8b", 0.1507, 0.2172, 0], ["H", "4a", 0, 0.1113, 0.5289], ["H", "4a", 0, 0.3711, 0.7769], ["H", "8b", 0.0868, 0.1691, 0.3414], ["H", "8b", 0.0953, 0.2656, 0.7501], ["H", "8b", 0.1082, 0.4802, 0.9147], ["H", "8b", 0.157, 0.2476, 0.1613], ["H", "8b", 0.1509, 0.0602, 0.9833], ["Zn", "8b", 0.2193, 0.3541, 0.8559], ["C", "4a", 0, 0.1675, 0.3635], ["C", "4a", 0, 0.3136, 0.9427], ["C", "8b", 0.049, 0.2005, 0.2572], ["C", "8b", 0.0494, 0.2737, 0.0444], ["C", "8b", 0.1008, 0.3131, 0.9192], ["S", "8b", 0.2048, 0.3105, 0.4867]], "relaxed_in": "r²SCAN+rVV10", "starting_structure": "a measured one from the Crystallography Open Database"}, "ground_state": {"method": "r²SCAN+rVV10", "program": "our DFT code", "energy_above_hull_meV_per_atom": 95, "magnetic_order": "none"}, "run_times": {"this_property": ["Our DFT code, r²SCAN+rVV10 single point with density of states (52 atoms, 4×4×4 k-mesh, 9×9×9 k-mesh for the density of states): 1.9 min on 16 vCPUs (AMD EPYC)."]}}